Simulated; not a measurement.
{"formula": "La2RuCuZn", "space_group": "P2_1/m", "property": "plasma frequency and Fermi velocity", "method": {"name": "r²SCAN", "program": "The DFT code and BoltzTraP2 26.3.1", "known_error": "In our tests on 28 metals, its plasma frequencies missed the measured ones by 13% in the median and were mostly too high, most of all in the magnets Fe and FeSn, at 1.7 and 2.6 times the measured."}, "notes": ["BoltzTraP2 interpolated the bands from 656 irreducible k-points. The sums over the Fermi surface are at 300 K, without spin–orbit coupling. The plasma frequency is Drude's, unscreened. All electrons are taken to have one mean free path λ, which isn't calculated. Correlations that make electrons heavier are left out."], "structure": {"cell": {"a": 6.953, "b": 4.266, "c": 7.947, "beta": 105.58}, "sites": [["La", "2e", 0.1243, 0.25, 0.3348], ["La", "2e", 0.2839, 0.25, 0.9407], ["Ru", "2e", 0.8479, 0.25, 0.9006], ["Cu", "2e", 0.5403, 0.25, 0.6376], ["Zn", "2e", 0.6273, 0.25, 0.3511]], "relaxed_in": "r²SCAN", "starting_structure": "a calculated one from the Alexandria database"}, "values": {"plasma_frequency_eV": 2.74, "rms_fermi_velocity_1e5_m_per_s": 3.09, "resistivity_times_mean_free_path_1e-16_ohm_m2": 22.2, "lowest_plasma_frequency_eV": 1.9, "highest_plasma_frequency_eV": 3.48, "resistivity_times_mean_free_path_along_best_axis_1e-16_ohm_m2": 15.0, "resistivity_times_mean_free_path_along_worst_axis_1e-16_ohm_m2": 41.2}, "ground_state": {"method": "r²SCAN", "program": "dft", "energy_above_hull_meV_per_atom": 93, "magnetic_order": "none"}, "notes_on_the_results": {"notes": ["The plasma frequency is 3.48 eV along b, 2.61 at 15° from c and 1.90 at 15° from the normal to the bc plane, with a root mean square of 2.74. On their own k-mesh, these sums have 0.68 states per eV and atom at the Fermi level.", "The resistivity times λ is 15.0 × 10⁻¹⁶ Ω m² along b, 22.6 at 17° from c and 41.2 at 17° from the normal to the bc plane, with a harmonic mean of 22.2."]}, "run_times": {"this_property": ["r²SCAN single point with band energies, 5 runs (10 atoms, 200 k-points): from 10 s (bands at 95 k-points) to 39 s (bands at 320 k-points) on 16 vCPUs, summing to 1.7 min.", "BoltzTraP2, band interpolation and Boltzmann transport, 3 runs (10 atoms, 6 bands): from 4 s (257 irreducible k-points) to 6 s (656 irreducible k-points) on 4 vCPUs (Intel Xeon), summing to 15 s.", "Together these used 29 vCPU-minutes."]}}